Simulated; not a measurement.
{"material": "amorphous HfSiO₄", "defect": "interstitial B", "method": "These results are calculated by density functional theory, in the hybrid HSE06 unless a key names another functional. The film is modelled by 6 periodic cells, with no surface, which were chosen from 8 for a low energy, a wide gap and few dangling bonds. First the learned potential PET-MAD-S 1.6 quenched them from the melt at about 70 K/ps, with springs to keep hot anions from pairing. r²SCAN then aged each by keeping whichever of over 100 local disturbances lowered it, and r²SCAN+rVV10 relaxed it to zero stress. Plain r²SCAN then relaxed its atoms once more. Each site is a random hollow of a cell. The film only relaxes about the defect, and isn't melted or annealed with it, so an impurity that was there during growth may be bonded otherwise. The search can move the defect by a bond or more, and to another place at each charge. Our plane-wave PAW DFT code relaxed each charge at fixed volume and spin, first in r²SCAN (500 eV) from distorted starts and from the neighbouring charges' structures, and then in HSE06 (450 eV) from the best of those, at Γ. Spin–orbit coupling and zero-point motion are left out. Charged cells have Kumagai and Oba's correction, and vertical levels that of Gake et al., both in our own code, with the film's dielectric constants from perturbation theory in r²SCAN, at Γ in one to three of its cells.", "known_error": "In our tests, mostly on vacancies, H and main-group guests in oxides and nitrides, a site's thermodynamic level in HSE06 moved by 0.05 eV in VASP at the same structures (root mean square), by 0.2 in a cell four times as large, and by 0.2 with 60% more starts, which moved a mean of six sites by 0.1. Most hardly moved, and a few by 1 eV or more. Those starts moved HSE06's vertical levels by 0.4 eV, and formation energies in both HSE06 and r²SCAN by 0.2, apart from two sites in Si₃N₄. Where we compared them, HSE06's gaps of such cells lay from about 1.5 eV under measured ones (SiO₂ and AlN) to about 1 over (Nb₂O₅), so whether a level near an edge is in a real film's gap isn't settled.", "check_against_measurements": "In HSE06, eleven vertical levels in amorphous oxides were 0.9 eV from measured absorption, photoemission and detrapping energies (root mean square), which misses our bar of 0.6, though an absorption also has the attraction that these leave out. The error in a change was 1.2 eV, against 2.1 for predicting none. HSE06's thermodynamic levels in two silicate glasses failed against redox potentials in melts: under 80% of pairs were in order, and changes were worse than predicting none. A melt compensates each charge and these cells don't, and the errors follow the defect's charge, by about 1 eV for each unit.", "definitions": "A level is the Fermi level at which two relaxed charges are equal in energy, whatever barrier lies between them. A vertical level keeps the atoms of its first charge, and has no attraction between electron and hole. Each method's edges are its own highest filled and lowest empty levels of the same cell with nothing added. They can be tail states, and they and the film's own traps can lie on the miscoordinated atoms that a fast quench leaves. U is the level at which a charge gains an electron less that at which it loses one. It is given only at sites where every carrier is on or beside the defect, and the spin on the B changes in both steps with no bond between anions made or broken, so its mean needn't be the difference of the mean levels. A carrier counts as spread if under about half of it lies in a sphere of 15 atoms' volume. So small a cell can't hold a shallow, hydrogen-like state. A state with no unpaired electron is spin-restricted. Each method has its own state of each charge, which is the lowest that it found, except that one with a spread carrier has to be 0.7 eV lower to count, and one with a carrier trapped elsewhere 0.5 eV. Charges that weren't tried can be lower, as the film itself can trap further carriers. A bond is any contact within 0.45 Å of the covalent radii's sum that no third atom bridges at over 80°. Formation energies have the Fermi level at the method's own valence edge, and exchange atoms with α-rhombohedral B. They leave out what the glass itself gained, where undoing the defect shows a gain. If the B held all the change, its formal valence would be the charge. An atom's spin or share is that in its Voronoi cell.", "charges_tried": ["+3", "+2", "+1"], "site": "1 of 6", "place_angstrom": [7.88, 7.07, 8.41], "the_host_cells_atoms_by_number_of_bonds_in_r2scan": {"Hf": {"5": 2, "6": 12, "7": 2, "8": 2}, "O": {"2": 36, "3": 31, "4": 5}, "Si": {"4": 17, "5": 1}}, "structure_before_relaxing_made_from_the_r2scan_host": {"lattice_angstrom": [[11.572, 0.355, 0.356], [0.357, 11.033, -0.283], [0.352, -0.285, 11.253]], "positions_angstrom": {"Hf1": [3.25, 3.2, 6.67], "Hf2": [8.77, 5.44, 6.01], "Hf3": [0.59, 6.2, 6.61], "Hf4": [2.67, 8.62, 6.15], "Hf5": [2.84, 6.57, 9.41], "Hf6": [0.67, 9.71, -0.12], "Hf7": [3.5, 2.41, 3.36], "Hf8": [0.32, 1.63, 1.77], "Hf9": [6.57, 3.13, 6.55], "Hf10": [3.47, 0.75, 0.31], "Hf11": [0.49, 3.52, 4.79], "Hf12": [5.27, 6.72, 6.67], "Hf13": [10.59, 7.65, 10.1], "Hf14": [1.68, 0.74, 9.2], "Hf15": [11.48, 4.37, 10.07], "Hf16": [1.31, 0.48, 5.88], "Hf17": [6.05, 4.79, 9.26], "Hf18": [9.54, 1.51, 6.75], "O19": [0.95, 11.45, 3.17], "O20": [2.25, 2.2, 5.0], "O21": [1.36, 9.3, 1.7], "O22": [9.23, 7.22, 6.86], "O23": [10.44, 0.63, 1.52], "O24": [2.72, 4.37, 1.02], "O25": [3.57, 7.61, -0.39], "O26": [12.03, 2.6, 9.55], "O27": [6.79, 7.86, 6.3], "O28": [2.51, 6.87, 7.48], "O29": [1.27, 7.74, 10.05], "O30": [8.77, 8.81, 4.76], "O31": [7.35, 1.3, 6.93], "O32": [4.82, 6.25, 8.56], "O33": [0.79, 5.78, 1.98], "O34": [4.19, 7.6, 5.08], "O35": [7.98, 6.93, 1.69], "O36": [8.7, 7.55, 10.51], "O37": [-0.24, 2.93, 3.08], "O38": [8.14, 6.01, 4.29], "O39": [10.87, 5.4, 5.78], "O40": [4.35, 8.7, 7.47], "O41": [11.38, 2.32, 6.17], "O42": [5.96, 10.83, 7.88], "O43": [2.33, 1.64, 7.45], "O44": [4.88, 3.63, 7.69], "O45": [1.59, -0.82, 7.57], "O46": [10.54, 9.04, 8.75], "O47": [7.94, 2.31, 10.97], "O48": [0.63, 8.27, 6.69], "O49": [7.37, 4.51, 2.29], "O50": [1.61, 0.21, 11.35], "O51": [9.88, 5.38, 2.55], "O52": [4.13, 5.16, 5.46], "O53": [1.75, 9.58, 4.54], "O54": [8.53, -0.8, 2.84], "O55": [9.13, 0.39, 5.13], "O56": [3.86, 10.68, 9.33], "O57": [8.26, 9.83, 7.06], "O58": [7.31, 3.33, 8.68], "O59": [2.26, 4.65, 9.83], "O60": [8.8, 3.46, 6.42], "O61": [4.78, 4.02, 10.45], "O62": [3.35, 6.24, 2.9], "O63": [3.01, 2.12, 10.37], "O64": [1.59, 4.37, 6.51], "O65": [11.44, 6.11, 8.83], "O66": [4.05, 9.95, 0.64], "O67": [9.31, 1.62, 8.73], "O68": [11.15, 5.99, 11.46], "O69": [11.04, 9.53, 3.81], "O70": [12.18, 10.65, 9.55], "O71": [4.76, 1.98, 5.74], "O72": [7.08, 1.96, 2.25], "O73": [11.33, 11.1, 6.94], "O74": [7.05, 5.64, 10.69], "O75": [2.15, 4.15, 3.54], "O76": [9.59, 4.01, 9.84], "O77": [5.38, 1.24, 0.36], "O78": [3.33, -0.32, 5.83], "O79": [6.33, 10.63, 5.29], "O80": [10.3, 9.41, 0.4], "O81": [6.86, 3.3, 4.59], "O82": [6.02, 8.14, 0.68], "O83": [4.99, 3.48, 2.77], "O84": [5.7, 8.91, 9.7], "O85": [4.37, 0.65, 3.6], "O86": [2.46, 1.77, 1.84], "O87": [7.9, 0.17, 0.53], "O88": [1.85, 6.72, 5.0], "O89": [11.48, 3.96, 0.87], "O90": [6.81, 5.27, 6.91], "Si91": [6.59, 3.31, 3.01], "Si92": [7.07, 10.86, 6.71], "Si93": [3.26, 3.67, 10.72], "Si94": [2.26, 5.2, 2.3], "Si95": [9.12, -0.37, 1.41], "Si96": [0.91, 9.81, 3.16], "Si97": [11.12, 5.43, 1.56], "Si98": [4.96, 9.76, 8.54], "Si99": [8.31, 8.41, 6.26], "Si100": [9.52, 10.05, 4.04], "Si101": [4.74, 8.7, -0.11], "Si102": [7.26, 7.19, 0.26], "Si103": [11.75, 9.94, 8.05], "Si104": [6.94, 1.49, 0.7], "Si105": [8.58, 2.77, 9.56], "Si106": [3.35, 6.29, 4.53], "Si107": [4.61, 0.39, 5.17], "Si108": [8.31, 5.74, 2.7], "B109": [7.88, 7.07, 8.41]}}, "gap_in_hse06_ev": 5.88, "gap_in_r2scan_ev": 4.72, "levels": [{"charges": "+3/+2", "above_valence_edge_in_hse06_ev": 4.06, "below_conduction_edge_in_hse06_ev": 1.82, "above_valence_edge_in_r2scan_ev": 3.19}, {"charges": "+2/+1", "above_valence_edge_in_hse06_ev": 2.45, "below_conduction_edge_in_hse06_ev": 3.43, "above_valence_edge_in_r2scan_ev": 1.66}, {"charges": "+3/+1", "above_valence_edge_in_hse06_ev": 3.26, "below_conduction_edge_in_hse06_ev": 2.62, "above_valence_edge_in_r2scan_ev": 2.43}], "vertical_levels": [{"from_charge": "+2", "to_charge": "+3", "above_valence_edge_in_hse06_ev": 1.36, "below_conduction_edge_in_hse06_ev": 4.52}, {"from_charge": "+2", "to_charge": "+1", "above_valence_edge_in_hse06_ev": 4.87, "below_conduction_edge_in_hse06_ev": 1.01}, {"from_charge": "+1", "to_charge": "+2", "above_valence_edge_in_hse06_ev": -0.1, "below_conduction_edge_in_hse06_ev": 5.97, "notes_on_hse06": ["Here it lies within the valence band."]}], "u_by_charge_in_hse06_ev": {"+2": -1.61}, "states_in_hse06": [{"charge": "+3", "unpaired_electrons": 0, "lowest_of_the_charges_tried_at_fermi_levels": "below 3.26 eV", "formation_energy_in_r2scan_ev": -6.33, "correction_included_in_hse06_ev": 1.68, "bonds_of_the_added_B": "O at 1.31, O at 1.40, O at 1.42 Å", "unpaired_electrons_tried_in_either_method": [0], "starts": {"HSE06": 1, "r²SCAN": 12}, "largest_force_ev_per_angstrom": 0.032, "relaxed_positions_of_atoms_that_moved_over_0.15_angstrom": {"Hf1": [3.24, 2.88, 6.77], "Hf3": [0.87, 5.98, 6.67], "Hf13": [10.74, 7.53, 10.33], "Hf14": [1.67, 0.82, 9.34], "Hf16": [1.19, 0.38, 5.81], "O20": [2.17, 2.08, 5.03], "O22": [9.27, 7.59, 6.97], "O26": [12.11, 2.71, 9.41], "O28": [2.35, 7.1, 7.58], "O33": [0.77, 5.67, 2.12], "O39": [10.91, 5.33, 5.95], "O43": [2.29, 1.32, 7.46], "O45": [1.35, -1.17, 7.6], "O46": [10.68, 8.94, 8.47], "O48": [-0.05, 7.73, 6.14], "O49": [7.23, 4.62, 2.35], "O51": [9.82, 5.24, 2.51], "O52": [4.36, 5.24, 5.42], "O53": [1.58, 9.45, 4.61], "O57": [8.16, 9.95, 7.04], "O64": [1.74, 4.19, 6.52], "O69": [10.94, 9.54, 3.67], "O70": [11.97, 10.87, 9.65], "O71": [4.65, 1.87, 5.65], "O78": [3.22, -0.47, 5.79], "O85": [4.3, 0.49, 3.56], "O87": [7.97, 0.26, 0.43], "O88": [2.06, 6.67, 5.09], "Si92": [6.95, 10.98, 6.73], "Si99": [8.18, 8.61, 6.15], "Si103": [11.71, 10.25, 8.19], "Si106": [3.53, 6.29, 4.48], "Si107": [4.52, 0.25, 5.12], "B109": [10.48, 8.21, 7.27]}}, {"charge": "+2", "unpaired_electrons": 1, "carriers": "on or beside the defect", "formation_energy_in_r2scan_ev": -3.13, "correction_included_in_hse06_ev": 0.82, "bonds_of_the_added_B": "O at 1.43, O at 1.43, O at 1.43 Å", "atoms_with_most_spin": [{"atom": "B109", "spin": 0.44}, {"atom": "Hf3", "spin": 0.18, "from_the_added_atom_angstrom": 2.5, "bonds": "O at 2.04, O at 2.08, O at 2.10, O at 2.13, O at 2.13, O at 2.22 Å"}], "unpaired_electrons_tried_in_either_method": [1], "starts": {"HSE06": 1, "r²SCAN": 22}, "largest_force_ev_per_angstrom": 0.018, "relaxed_positions_of_atoms_that_moved_over_0.15_angstrom": {"Hf1": [3.24, 3.04, 6.74], "Hf3": [0.77, 6.13, 6.73], "Hf4": [2.8, 8.66, 6.06], "Hf13": [10.72, 7.5, 10.3], "O22": [9.37, 7.63, 6.79], "O28": [2.36, 7.19, 7.59], "O30": [8.63, 8.97, 4.61], "O32": [4.7, 6.18, 8.49], "O36": [8.82, 7.43, 10.52], "O40": [4.47, 8.73, 7.38], "O43": [2.3, 1.48, 7.46], "O45": [1.47, -0.99, 7.54], "O46": [10.48, 8.95, 8.64], "O48": [0.14, 8.24, 6.49], "O52": [4.26, 5.25, 5.48], "O54": [8.48, -0.65, 2.74], "O57": [8.22, 9.98, 7.01], "O58": [7.36, 3.47, 8.63], "O60": [8.78, 3.57, 6.31], "O65": [11.72, 6.04, 9.02], "O87": [7.95, 0.27, 0.4], "O88": [2.0, 6.77, 5.11], "Si92": [7.0, 11.0, 6.74], "Si99": [8.23, 8.64, 6.1], "Si100": [9.46, 10.19, 3.93], "B109": [10.53, 8.1, 7.49]}}, {"charge": "+1", "unpaired_electrons": 0, "carriers": "on or beside the defect", "lowest_of_the_charges_tried_at_fermi_levels": "above 3.26 eV", "formation_energy_in_r2scan_ev": -1.47, "correction_included_in_hse06_ev": 0.25, "bonds_of_the_added_B": "O at 1.45, O at 1.51, O at 1.54, Si at 2.01 Å", "unpaired_electrons_tried_in_either_method": [0, 2], "starts": {"HSE06": 1, "r²SCAN": 40}, "largest_force_ev_per_angstrom": 0.013, "relaxed_positions_of_atoms_that_moved_over_0.15_angstrom": {"Hf1": [3.21, 3.05, 6.72], "Hf2": [8.85, 5.66, 6.23], "Hf4": [2.82, 8.66, 6.04], "Hf5": [2.69, 6.55, 9.37], "Hf9": [6.56, 3.29, 6.48], "Hf12": [5.5, 6.84, 6.65], "Hf13": [10.65, 7.54, 10.21], "Hf15": [11.61, 4.32, 10.16], "Hf18": [9.48, 1.67, 6.71], "O22": [10.07, 6.82, 7.61], "O25": [3.59, 7.57, -0.56], "O27": [7.45, 7.57, 6.55], "O28": [2.33, 7.25, 7.54], "O30": [8.58, 9.1, 4.77], "O31": [7.28, 1.48, 6.9], "O32": [4.7, 6.22, 8.37], "O34": [4.39, 7.69, 5.03], "O36": [8.79, 7.43, 10.62], "O38": [8.26, 6.03, 4.41], "O40": [4.58, 8.78, 7.32], "O42": [5.8, 11.08, 7.92], "O43": [2.26, 1.49, 7.45], "O45": [1.45, -1.0, 7.5], "O46": [10.41, 9.01, 8.65], "O48": [0.06, 8.21, 6.54], "O52": [4.38, 5.3, 5.49], "O54": [8.46, -0.68, 2.77], "O55": [9.12, 0.57, 5.08], "O57": [8.06, 10.08, 7.18], "O58": [7.36, 3.49, 8.68], "O60": [8.78, 3.66, 6.4], "O61": [4.87, 3.89, 10.47], "O65": [11.98, 6.1, 9.05], "O71": [4.61, 2.0, 5.58], "O88": [2.06, 6.79, 5.11], "Si92": [6.91, 11.09, 6.76], "Si99": [8.55, 8.78, 6.36], "Si100": [9.42, 10.22, 3.98], "Si106": [3.54, 6.34, 4.54], "B109": [10.2, 8.25, 7.37]}}]}